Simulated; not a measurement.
{"formula": "IrAsTe", "space_group": "P2_1/c", "property": "band gap", "method": {"name": "HSE06, without phonons or spin–orbit coupling, but for the values that name the coupling", "program": "dft", "known_error": "In our tests on nine compounds of Pd, Pt or Ir without moments, none an oxide, fluoride or chloride, HSE06 missed the measured gap by 0.3 eV on average, either way."}, "notes": ["In our tests on eight semiconductors of Ru or Ir, HSE06's gaps were 0.3 eV wider than measured on average, and r²SCAN's were the nearer in six.", "HSE06's band edges were sought on its k-mesh, at points where the ground state's bands lie at or near their edges, and where its own levels pointed to a narrower gap. So a place that symmetry doesn't fix is usually taken from those bands, and is only rough.", "The change that spin–orbit coupling makes to the gap is from HSE06 made self-consistent with it.", "Coordinates of k are in the reciprocal axes of the conventional cell."], "values": {"band_gap_eV": 0.74, "gap_type": "indirect", "valence_top_at": "near k = (0.36, 0, −0.37)", "conduction_bottom_at": "zone-boundary point k = (0.5, 0.5, −0.5)", "least_direct_gap_eV": 1.26, "least_direct_gap_at": "zone-boundary point k = (0.5, 0.5, −0.5)", "band_gap_with_spin_orbit_eV": 0.66, "least_direct_gap_with_spin_orbit_eV": 1.1}, "structure": {"cell": {"a": 6.434, "b": 6.204, "c": 6.414, "beta": 104.33}, "sites": [["Ir", "4e", 0.2358, 0.0129, 0.2457], ["As", "4e", 0.134, 0.1303, 0.8641], ["Te", "4e", 0.3481, 0.624, 0.1519]], "relaxed_in": "r²SCAN", "starting_structure": "a calculated one from the Alexandria database"}, "ground_state": {"method": "r²SCAN", "program": "dft", "energy_above_hull_meV_per_atom": 7, "band_gap_eV": 0.32, "band_gap_with_spin_orbit_eV": 0.26, "magnetic_order": "none"}, "notes_on_the_results": {"notes": ["The remaining notes are on the crystal's structure and ground state.", "The crystal lies 7 meV per atom above another structure of this formula, one from the Materials Project in space group P2_13."]}, "run_times": {"this_property": ["HSE06 single point with band energies, 2 runs (12 atoms): 15 s (20 k-points, bands at 2 k-points) and 38 s (72 k-points, bands at 4 k-points) on 16 vCPUs (AMD EPYC).", "HSE06 single point (12 atoms, 72 k-points): 37 s on 16 vCPUs (AMD EPYC).", "HSE06+SOC single point with band energies (12 atoms, 20 k-points, bands at 2 k-points): 82 s on 32 vCPUs (AMD EPYC).", "Together these used 68 vCPU-minutes."]}}